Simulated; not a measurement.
{"material": "amorphous AlGaO₃ on GaAs", "family": "amorphous insulators on silicon, germanium and other cubic channels", "design": {"channel": "GaAs", "host": "Al", "guest": "Ga", "share": 0.5, "nitrogen": 0}, "what": "one periodic stack of amorphous AlGaO₃ and GaAs(001), with two interfaces", "formula": "Al31Ga79As40O105", "method": "A stack is periodic, with two abrupt interfaces on GaAs(001), and has no native oxide, interlayer, hydrogen or fixed charge. Both of the channel's faces end in Ga. The insulator has just enough extra anions to take the electrons of the faces' cut bonds. The insulator was melted and quenched between the faces by the learned potential PET-MAD, with every mass set to 25 u, under restraints that keep the channel whole, its back bonds free of anions, the anions apart and the film unpolarised. Then r²SCAN relaxed it for up to about eight steps at one k-point, with the channel's inner planes held, and lined up the two sides by the potentials at their atoms. The insulator's edges are medians over 6 cells of the glass alone, which PET-MAD quenched and r²SCAN relaxed. They are from PBE0 with 1/ε∞ of exact exchange, in one snapshot of PET-MAD's zero-point and 300 K vibrations. The channel's edges are HSE06's at r²SCAN's lattice, with the valence edge raised as spin–orbit coupling raises r²SCAN's. The code is our DFT code, but for the channel's lattice and spin–orbit shift and the glass's ε∞, which are VASP's.", "check_against_measurements": {"summary": "This method failed its check, against internal photoemission from one group on 12 channels and photoemission from seven groups on silicon. Between channels, a change in the insulator's conduction edge over the channel's valence edge was 0.68 eV off (root mean square), where 0.5 was allowed and predicting no change gives 0.70. A change of insulator was 0.69 eV off for electrons, against 0.64, and 0.87 for holes, against 0.92. Without silica, both were about twice as far off as predicting no change. Against internal photoemission, the conduction edges of insulators other than silica lay 0.5 eV too low on silicon, on average, and 0.5 eV too high on germanium. Barriers for holes were 0.7 eV too high on average, and Al₂O₃'s and HfO₂'s on silicon 0.9 to 2.3 eV too high. Nine of the alloy channels weren't compared, SiGe among them. The channel's gap, which the barrier for electrons subtracts, is unchecked, as are the density, the permittivity and the bonds.", "properties": {}}, "caveats": ["The potential feels no long-range field, and it sets where the ions near the interface end up, and so the interface's dipole. Melting eight pairs again in r²SCAN moved their mean barriers by up to 0.7 eV, and the standard errors leave that out.", "A stack has a gap if r²SCAN gives it over 0.3 eV at its one k-point. The others are averaged in, and the mean is unsound if they are the majority.", "By our own rule, a cell is partly crystallised if its cations' strongest Bragg peak is over half a perfect crystal's. Glassy ones have 0.15 to 0.4 of it, and some lie between.", "The hybrid's gaps of these glasses can miss those of real films by about 2 eV either way. Silica's is 9.9 eV against a measured 8.9 (Afanas'ev and Stesmans, 2000)."], "against_photoemission": "This very pair wasn't compared. In the check's Al₂O₃ on GaAs, the insulator's conduction edge over the channel's valence edge is 0.12 eV below one group's measured value, and the barrier for holes is 1.19 eV above what follows from that group's gap of the insulator. In the check's AlLaO₃ on GaAs, the insulator's conduction edge over the channel's valence edge is 0.48 eV above one group's measured value, and the barrier for holes is 0.13 eV below what follows from that group's gap of the insulator. This design may miss by another amount.", "this_stack": {"electron_barrier_ev": 1.032, "hole_barrier_ev": 3.565, "r2scan_gap_at_one_k_point_ev": 1.746}, "mean_of_all_stacks": {"electron_barrier_ev": 0.803, "hole_barrier_ev": 3.793, "percent_with_a_gap": 90.0}, "partly_crystallised": false, "strongest_bragg_peak_of_the_cations": 0.203, "mean_atom_of_the_channel_faces": {"bonds_to_insulator_anions": 2.062, "bonds_to_insulator_cations": 0.188, "bonds_along_the_face": 0.0, "share_with_under_four_bonds": 0.062}, "largest_force_left_ev_angstrom": 0.111, "quench_ps": 13.8, "structure_from_learned_potential": {"lattice_angstrom": [[11.336, 0.0, 0.0], [0.0, 11.336, 0.0], [0.0, 0.0, 31.885]], "sites_fractional": [["Ga", 0.0213, 0.0201, 0.4209], ["Ga", 0.2286, 0.2232, 0.4455], ["Ga", 0.9743, 0.4713, 0.444], ["Ga", 0.2187, 0.7426, 0.4574], ["Ga", 0.5491, 0.0459, 0.4386], ["Ga", 0.784, 0.2466, 0.4584], ["Ga", 0.5158, 0.5285, 0.4459], ["Ga", 0.7458, 0.7435, 0.4483], ["As", 0.1248, 0.3716, 0.402], ["As", 0.3807, 0.1331, 0.4007], ["As", 0.1357, 0.8629, 0.396], ["As", 0.363, 0.6344, 0.4058], ["As", 0.6296, 0.3765, 0.406], ["As", 0.8651, 0.1377, 0.3963], ["As", 0.6369, 0.8816, 0.4012], ["As", 0.8779, 0.6277, 0.4023], ["Ga", 0.0025, 0.2547, 0.354], ["Ga", 0.2573, 0.0024, 0.3551], ["Ga", 0.9983, 0.7473, 0.3548], ["Ga", 0.2521, 0.5043, 0.3578], ["Ga", 0.5058, 0.2644, 0.3575], ["Ga", 0.7503, 0.001, 0.3535], ["Ga", 0.4973, 0.7522, 0.3589], ["Ga", 0.7453, 0.5009, 0.3587], ["As", 0.125, 0.125, 0.3111], ["As", 0.375, 0.375, 0.3111], ["As", 0.125, 0.625, 0.3111], ["As", 0.375, 0.875, 0.3111], ["As", 0.625, 0.125, 0.3111], ["As", 0.875, 0.375, 0.3111], ["As", 0.625, 0.625, 0.3111], ["As", 0.875, 0.875, 0.3111], ["Ga", 0.0, 0.0, 0.2667], ["Ga", 0.25, 0.25, 0.2667], ["Ga", 0.0, 0.5, 0.2667], ["Ga", 0.25, 0.75, 0.2667], ["Ga", 0.5, 0.0, 0.2667], ["Ga", 0.75, 0.25, 0.2667], ["Ga", 0.5, 0.5, 0.2667], ["Ga", 0.75, 0.75, 0.2667], ["As", 0.125, 0.375, 0.2222], ["As", 0.375, 0.125, 0.2222], ["As", 0.125, 0.875, 0.2222], ["As", 0.375, 0.625, 0.2222], ["As", 0.625, 0.375, 0.2222], ["As", 0.875, 0.125, 0.2222], ["As", 0.625, 0.875, 0.2222], ["As", 0.875, 0.625, 0.2222], ["Ga", 0.0, 0.25, 0.1778], ["Ga", 0.25, 0.0, 0.1778], ["Ga", 0.0, 0.75, 0.1778], ["Ga", 0.25, 0.5, 0.1778], ["Ga", 0.5, 0.25, 0.1778], ["Ga", 0.75, 0.0, 0.1778], ["Ga", 0.5, 0.75, 0.1778], ["Ga", 0.75, 0.5, 0.1778], ["As", 0.125, 0.125, 0.1333], ["As", 0.375, 0.375, 0.1333], ["As", 0.125, 0.625, 0.1333], ["As", 0.375, 0.875, 0.1333], ["As", 0.625, 0.125, 0.1333], ["As", 0.875, 0.375, 0.1333], ["As", 0.625, 0.625, 0.1333], ["As", 0.875, 0.875, 0.1333], ["Ga", 0.0019, 0.9974, 0.0844], ["Ga", 0.2519, 0.2476, 0.0919], ["Ga", 0.9981, 0.5019, 0.0885], ["Ga", 0.2521, 0.7545, 0.0876], ["Ga", 0.5038, 0.9963, 0.0887], ["Ga", 0.7524, 0.2491, 0.0885], ["Ga", 0.5046, 0.498, 0.0872], ["Ga", 0.7592, 0.7445, 0.0892], ["As", 0.1364, 0.378, 0.049], ["As", 0.3737, 0.1276, 0.0464], ["As", 0.137, 0.8715, 0.0369], ["As", 0.3811, 0.6328, 0.0444], ["As", 0.6344, 0.3718, 0.0427], ["As", 0.8774, 0.1345, 0.0413], ["As", 0.6389, 0.8727, 0.0459], ["As", 0.8915, 0.6321, 0.0399], ["Ga", 0.0275, 0.2544, 0.0028], ["Ga", 0.2418, 0.0336, 0.9964], ["Ga", 0.0631, 0.7045, 0.9908], ["Ga", 0.2603, 0.496, 0.0031], ["Ga", 0.4821, 0.2598, 0.0012], ["Ga", 0.7793, 0.9779, 0.0003], ["Ga", 0.5314, 0.7353, 0.0015], ["Ga", 0.7501, 0.5196, 0.9989], ["Al", 0.1041, 0.1972, 0.6039], ["O", 0.7021, 0.5104, 0.5282], ["Ga", 0.5328, 0.3041, 0.8307], ["O", 0.0501, 0.0114, 0.5411], ["O", 0.3552, 0.24, 0.8108], ["O", 0.9173, 0.9121, 0.9838], ["O", 0.9461, 0.603, 0.7114], ["O", 0.8294, 0.508, 0.9465], ["Al", 0.6287, 0.4453, 0.7553], ["Ga", 0.851, 0.2334, 0.5508], ["Ga", 0.8423, 0.3881, 0.8015], ["Al", 0.5189, 0.6991, 0.9068], ["Ga", 0.0599, 0.1605, 0.5101], ["Ga", 0.6747, 0.6333, 0.8309], ["Al", 0.8422, 0.5707, 0.6716], ["O", 0.015, 0.5151, 0.498], ["O", 0.9626, 0.1492, 0.8905], ["Al", 0.3377, 0.3725, 0.7773], ["Al", 0.5609, 0.9131, 0.6711], ["Ga", 0.9706, 0.038, 0.7631], ["O", 0.636, 0.2689, 0.6235], ["O", 0.3656, 0.9569, 0.5622], ["Ga", 0.2646, 0.9709, 0.8993], ["O", 0.5258, 0.1653, 0.9557], ["O", 0.0614, 0.776, 0.4851], ["O", 0.5974, 0.3628, 0.7027], ["O", 0.3556, 0.4859, 0.7333], ["O", 0.1429, 0.5714, 0.9737], ["Al", 0.1111, 0.795, 0.7937], ["Ga", 0.6662, 0.4025, 0.5713], ["O", 0.0492, 0.7614, 0.9345], ["O", 0.8666, 0.403, 0.8768], ["Al", 0.2669, 0.4034, 0.6988], ["Al", 0.9741, 0.1399, 0.6744], ["O", 0.2639, 0.8141, 0.8904], ["Ga", 0.7274, 0.0015, 0.8969], ["O", 0.8184, 0.4146, 0.6659], ["O", 0.3126, 0.0454, 0.762], ["Ga", 0.1324, 0.8815, 0.5237], ["O", 0.3606, 0.389, 0.6527], ["O", 0.7233, 0.6521, 0.6606], ["Al", 0.9818, 0.9017, 0.9359], ["O", 0.033, 0.0626, 0.8131], ["Ga", 0.7714, 0.0076, 0.701], ["O", 0.0592, 0.8223, 0.8458], ["Ga", 0.0618, 0.8908, 0.6953], ["Ga", 0.3503, 0.5287, 0.6193], ["Ga", 0.6091, 0.6601, 0.52], ["Ga", 0.343, 0.5684, 0.531], ["Ga", 0.4493, 0.6072, 0.7163], ["O", 0.5429, 0.8114, 0.6299], ["O", 0.6819, 0.9795, 0.9542], ["O", 0.0245, 0.2423, 0.5595], ["Al", 0.2103, 0.1266, 0.7315], ["Ga", 0.1833, 0.74, 0.616], ["Ga", 0.9998, 0.989, 0.8605], ["O", 0.6629, 0.0267, 0.6573], ["O", 0.5761, 0.0685, 0.5737], ["Ga", 0.7188, 0.1079, 0.8017], ["O", 0.3941, 0.4014, 0.9828], ["Ga", 0.8406, 0.2411, 0.8757], ["Ga", 0.9753, 0.4629, 0.9189], ["Ga", 0.8633, 0.4992, 0.5243], ["O", 0.0375, 0.0688, 0.6253], ["O", 0.7222, 0.5077, 0.8025], ["O", 0.202, 0.5864, 0.636], ["O", 0.0921, 0.6425, 0.7835], ["O", 0.6078, 0.591, 0.7362], ["O", 0.433, 0.2142, 0.5441], ["O", 0.8508, 0.3886, 0.5771], ["Al", 0.4104, 0.9069, 0.5124], ["Al", 0.3157, 0.2168, 0.8651], ["Ga", 0.3305, 0.7556, 0.8407], ["O", 0.9873, 0.4496, 0.7927], ["Ga", 0.5755, 0.1504, 0.522], ["O", 0.4562, 0.2628, 0.8816], ["Al", 0.2981, 0.2898, 0.548], ["O", 0.9227, 0.638, 0.5499], ["Ga", 0.5145, 0.9844, 0.9433], ["Al", 0.5, 0.4907, 0.9566], ["Al", 0.1278, 0.5318, 0.8273], ["O", 0.4205, 0.0719, 0.6377], ["O", 0.9281, 0.9806, 0.6866], ["O", 0.6658, 0.6895, 0.5767], ["O", 0.8931, 0.1739, 0.4983], ["O", 0.5018, 0.4031, 0.7865], ["O", 0.1999, 0.2433, 0.8958], ["O", 0.8476, 0.3947, 0.4706], ["O", 0.7634, 0.3579, 0.75], ["Ga", 0.7201, 0.4677, 0.9025], ["O", 0.823, 0.1787, 0.6851], ["O", 0.4364, 0.5798, 0.9204], ["Al", 0.0635, 0.6525, 0.5219], ["O", 0.1255, 0.1397, 0.9758], ["Al", 0.5808, 0.8901, 0.8362], ["O", 0.4902, 0.0201, 0.4911], ["O", 0.8054, 0.0465, 0.7569], ["O", 0.3296, 0.0597, 0.8561], ["O", 0.6157, 0.6512, 0.4587], ["O", 0.6119, 0.391, 0.9412], ["O", 0.5114, 0.8046, 0.9488], ["O", 0.4894, 0.7562, 0.8549], ["Al", 0.1239, 0.7161, 0.8858], ["O", 0.0506, 0.1453, 0.7265], ["O", 0.2186, 0.6228, 0.5005], ["O", 0.2685, 0.8237, 0.7916], ["O", 0.1283, 0.7577, 0.563], ["O", 0.5638, 0.1591, 0.8035], ["Al", 0.4101, 0.0862, 0.8048], ["O", 0.9665, 0.5455, 0.6345], ["O", 0.7189, 0.979, 0.8361], ["O", 0.4819, 0.9423, 0.7974], ["O", 0.1021, 0.9946, 0.9111], ["O", 0.2263, 0.6379, 0.8504], ["O", 0.6465, 0.1562, 0.4676], ["O", 0.307, 0.4375, 0.565], ["O", 0.75, 0.7702, 0.5052], ["O", 0.027, 0.2821, 0.6438], ["O", 0.0431, 0.8827, 0.7532], ["O", 0.6662, 0.87, 0.712], ["Ga", 0.5305, 0.3714, 0.6504], ["O", 0.6649, 0.7714, 0.8035], ["O", 0.3015, 0.8397, 0.6284], ["Al", 0.3816, 0.8916, 0.7567], ["O", 0.4517, 0.7455, 0.748], ["O", 0.4629, 0.6071, 0.6592], ["O", 0.1304, 0.4823, 0.7066], ["Ga", 0.4294, 0.8116, 0.5878], ["Al", 0.942, 0.0042, 0.5863], ["O", 0.3434, 0.9985, 0.9499], ["O", 0.819, 0.2305, 0.8181], ["O", 0.4869, 0.7825, 0.5295], ["O", 0.8782, 0.9287, 0.8956], ["O", 0.2693, 0.274, 0.7297], ["O", 0.0131, 0.3218, 0.9476], ["Ga", 0.8107, 0.7544, 0.5603], ["Al", 0.0835, 0.1882, 0.9225], ["O", 0.8224, 0.1119, 0.5893], ["O", 0.5712, 0.4852, 0.6085], ["O", 0.0504, 0.5611, 0.8804], ["O", 0.431, 0.926, 0.7028], ["O", 0.65, 0.3563, 0.8656], ["Al", 0.9285, 0.3964, 0.6268], ["O", 0.1134, 0.1027, 0.4582], ["O", 0.0861, 0.7572, 0.6652], ["Al", 0.5859, 0.2546, 0.9131], ["O", 0.6888, 0.2683, 0.5379], ["Al", 0.4123, 0.0955, 0.5838], ["O", 0.2712, 0.8751, 0.4901], ["Al", 0.6744, 0.1194, 0.6123], ["Al", 0.0352, 0.5338, 0.7497], ["Ga", 0.3224, 0.969, 0.6618], ["O", 0.3703, 0.6536, 0.581], ["Al", 0.0753, 0.5942, 0.6705], ["O", 0.5598, 0.9615, 0.8873], ["Al", 0.6024, 0.653, 0.6277], ["O", 0.6629, 0.624, 0.8873], ["O", 0.211, 0.2569, 0.5026], ["Ga", 0.6192, 0.7534, 0.7478], ["O", 0.7159, 0.1667, 0.9013], ["O", 0.478, 0.5334, 0.5036], ["Al", 0.7484, 0.3101, 0.6973], ["O", 0.6043, 0.5929, 0.9825], ["O", 0.19, 0.0041, 0.6916], ["O", 0.2241, 0.432, 0.8057], ["O", 0.8819, 0.8689, 0.5884], ["O", 0.251, 0.1919, 0.5887]]}, "structure_after_r2scan": {"lattice_angstrom": [[11.336, 0.0, 0.0], [0.0, 11.336, 0.0], [0.0, 0.0, 31.885]], "sites_fractional": [["Ga", 0.0127, 0.0121, 0.4208], ["Ga", 0.2165, 0.2182, 0.4459], ["Ga", 0.973, 0.4663, 0.4426], ["Ga", 0.2105, 0.7429, 0.4567], ["Ga", 0.541, 0.0437, 0.4397], ["Ga", 0.774, 0.2415, 0.4563], ["Ga", 0.5109, 0.525, 0.4451], ["Ga", 0.7389, 0.7424, 0.4486], ["As", 0.1227, 0.3685, 0.4012], ["As", 0.3746, 0.1317, 0.4018], ["As", 0.1322, 0.861, 0.3953], ["As", 0.3586, 0.6325, 0.4059], ["As", 0.627, 0.3741, 0.4064], ["As", 0.8609, 0.1328, 0.3958], ["As", 0.6316, 0.8814, 0.4018], ["As", 0.874, 0.6254, 0.403], ["Ga", 0.0001, 0.2515, 0.3539], ["Ga", 0.2557, 0.0017, 0.3552], ["Ga", 0.9947, 0.7439, 0.3546], ["Ga", 0.2509, 0.5026, 0.3573], ["Ga", 0.503, 0.2609, 0.3577], ["Ga", 0.7461, 0.997, 0.3532], ["Ga", 0.4949, 0.7498, 0.359], ["Ga", 0.7438, 0.4987, 0.3585], ["As", 0.125, 0.125, 0.3111], ["As", 0.375, 0.375, 0.3111], ["As", 0.125, 0.625, 0.3111], ["As", 0.375, 0.875, 0.3111], ["As", 0.625, 0.125, 0.3111], ["As", 0.875, 0.375, 0.3111], ["As", 0.625, 0.625, 0.3111], ["As", 0.875, 0.875, 0.3111], ["Ga", 0.0, 0.0, 0.2667], ["Ga", 0.25, 0.25, 0.2667], ["Ga", 0.0, 0.5, 0.2667], ["Ga", 0.25, 0.75, 0.2667], ["Ga", 0.5, 0.0, 0.2667], ["Ga", 0.75, 0.25, 0.2667], ["Ga", 0.5, 0.5, 0.2667], ["Ga", 0.75, 0.75, 0.2667], ["As", 0.125, 0.375, 0.2222], ["As", 0.375, 0.125, 0.2222], ["As", 0.125, 0.875, 0.2222], ["As", 0.375, 0.625, 0.2222], ["As", 0.625, 0.375, 0.2222], ["As", 0.875, 0.125, 0.2222], ["As", 0.625, 0.875, 0.2222], ["As", 0.875, 0.625, 0.2222], ["Ga", 0.0, 0.25, 0.1778], ["Ga", 0.25, 0.0, 0.1778], ["Ga", 0.0, 0.75, 0.1778], ["Ga", 0.25, 0.5, 0.1778], ["Ga", 0.5, 0.25, 0.1778], ["Ga", 0.75, 0.0, 0.1778], ["Ga", 0.5, 0.75, 0.1778], ["Ga", 0.75, 0.5, 0.1778], ["As", 0.125, 0.125, 0.1333], ["As", 0.375, 0.375, 0.1333], ["As", 0.125, 0.625, 0.1333], ["As", 0.375, 0.875, 0.1333], ["As", 0.625, 0.125, 0.1333], ["As", 0.875, 0.375, 0.1333], ["As", 0.625, 0.625, 0.1333], ["As", 0.875, 0.875, 0.1333], ["Ga", 0.0021, 0.995, 0.0843], ["Ga", 0.253, 0.2457, 0.0918], ["Ga", 0.9991, 0.5, 0.0885], ["Ga", 0.2522, 0.7531, 0.0875], ["Ga", 0.5042, 0.9943, 0.0888], ["Ga", 0.7542, 0.2463, 0.0887], ["Ga", 0.5063, 0.4948, 0.0875], ["Ga", 0.7595, 0.7436, 0.0889], ["As", 0.1341, 0.3726, 0.0489], ["As", 0.3718, 0.1212, 0.0464], ["As", 0.1336, 0.8661, 0.0369], ["As", 0.3801, 0.6267, 0.0452], ["As", 0.6325, 0.3652, 0.0428], ["As", 0.8755, 0.1285, 0.0409], ["As", 0.6341, 0.8675, 0.0455], ["As", 0.8901, 0.628, 0.0399], ["Ga", 0.0264, 0.246, 0.003], ["Ga", 0.2389, 0.0256, 0.9967], ["Ga", 0.0604, 0.6956, 0.9913], ["Ga", 0.2603, 0.4892, 0.004], ["Ga", 0.4809, 0.2507, 0.001], ["Ga", 0.7745, 0.9716, 0.0001], ["Ga", 0.5285, 0.7258, 0.0013], ["Ga", 0.7482, 0.512, 0.9999], ["Al", 0.0863, 0.1865, 0.6036], ["O", 0.6998, 0.508, 0.5205], ["Ga", 0.5263, 0.2881, 0.8302], ["O", 0.0324, 0.0043, 0.5405], ["O", 0.3431, 0.2212, 0.8099], ["O", 0.9121, 0.9045, 0.984], ["O", 0.9323, 0.5877, 0.711], ["O", 0.8248, 0.5002, 0.9475], ["Al", 0.6106, 0.423, 0.7525], ["Ga", 0.8308, 0.2239, 0.5515], ["Ga", 0.8276, 0.3566, 0.7904], ["Al", 0.5132, 0.6858, 0.9064], ["Ga", 0.0404, 0.1553, 0.5096], ["Ga", 0.6693, 0.6043, 0.8287], ["Al", 0.8258, 0.5521, 0.6722], ["O", 0.0141, 0.5097, 0.4967], ["O", 0.9561, 0.1382, 0.8898], ["Al", 0.3257, 0.3542, 0.7771], ["Al", 0.5565, 0.8824, 0.6727], ["Ga", 0.9599, 0.0189, 0.7628], ["O", 0.627, 0.2402, 0.6387], ["O", 0.3519, 0.9502, 0.5635], ["Ga", 0.2581, 0.9584, 0.9001], ["O", 0.5212, 0.1544, 0.9556], ["O", 0.0519, 0.772, 0.4844], ["O", 0.5697, 0.36, 0.7012], ["O", 0.3421, 0.4687, 0.7329], ["O", 0.1442, 0.5658, 0.9744], ["Al", 0.1008, 0.7768, 0.7941], ["Ga", 0.6559, 0.4135, 0.5638], ["O", 0.0427, 0.7497, 0.9347], ["O", 0.8588, 0.3882, 0.8797], ["Al", 0.2529, 0.3873, 0.6983], ["Al", 0.9603, 0.1241, 0.6746], ["O", 0.2559, 0.802, 0.8909], ["Ga", 0.7202, 0.9877, 0.8963], ["O", 0.8014, 0.3965, 0.6658], ["O", 0.3046, 0.0286, 0.7613], ["Ga", 0.12, 0.8778, 0.5232], ["O", 0.3402, 0.3748, 0.6506], ["O", 0.7066, 0.6322, 0.6597], ["Al", 0.9752, 0.8898, 0.9362], ["O", 0.0241, 0.0463, 0.8124], ["Ga", 0.7617, 0.9899, 0.7005], ["O", 0.0519, 0.8063, 0.8462], ["Ga", 0.0523, 0.8748, 0.6959], ["Ga", 0.3304, 0.5165, 0.6177], ["Ga", 0.5979, 0.66, 0.5178], ["Ga", 0.3348, 0.5628, 0.5299], ["Ga", 0.4381, 0.5874, 0.7151], ["O", 0.5305, 0.7907, 0.6295], ["O", 0.6768, 0.9678, 0.9539], ["O", 0.0047, 0.2328, 0.56], ["Al", 0.199, 0.1095, 0.7316], ["Ga", 0.1683, 0.7326, 0.6158], ["Ga", 0.9929, 0.9772, 0.8607], ["O", 0.6518, 0.9975, 0.6567], ["O", 0.5563, 0.0667, 0.5762], ["Ga", 0.7082, 0.0886, 0.8008], ["O", 0.393, 0.3926, 0.9844], ["Ga", 0.8337, 0.229, 0.874], ["Ga", 0.9677, 0.4494, 0.9194], ["Ga", 0.8621, 0.4894, 0.5216], ["O", 0.0219, 0.0567, 0.6248], ["O", 0.713, 0.4814, 0.798], ["O", 0.1838, 0.576, 0.6328], ["O", 0.0784, 0.6221, 0.7853], ["O", 0.5941, 0.5726, 0.7362], ["O", 0.4144, 0.2078, 0.5437], ["O", 0.8353, 0.3831, 0.5756], ["Al", 0.3982, 0.9037, 0.5135], ["Al", 0.3086, 0.2003, 0.8644], ["Ga", 0.3225, 0.7457, 0.8408], ["O", 0.97, 0.4197, 0.7856], ["Ga", 0.559, 0.1455, 0.5235], ["O", 0.4492, 0.2463, 0.8807], ["Al", 0.2799, 0.2838, 0.5472], ["O", 0.9144, 0.6299, 0.5481], ["Ga", 0.5097, 0.9712, 0.9429], ["Al", 0.4987, 0.4804, 0.9576], ["Al", 0.1265, 0.5194, 0.8289], ["O", 0.3912, 0.079, 0.6388], ["O", 0.9189, 0.963, 0.6871], ["O", 0.6543, 0.668, 0.5755], ["O", 0.8736, 0.1669, 0.4987], ["O", 0.4878, 0.3857, 0.7865], ["O", 0.1938, 0.226, 0.8955], ["O", 0.8496, 0.3849, 0.4695], ["O", 0.7327, 0.32, 0.7451], ["Ga", 0.7154, 0.4532, 0.9033], ["O", 0.8088, 0.1569, 0.6838], ["O", 0.432, 0.5675, 0.9216], ["Al", 0.0564, 0.6485, 0.5207], ["O", 0.1213, 0.1296, 0.9762], ["Al", 0.5726, 0.8722, 0.8361], ["O", 0.4818, 0.0146, 0.4922], ["O", 0.7953, 0.026, 0.7567], ["O", 0.3237, 0.0428, 0.856], ["O", 0.6052, 0.6527, 0.4569], ["O", 0.6073, 0.3776, 0.9416], ["O", 0.5081, 0.7923, 0.9485], ["O", 0.48, 0.7436, 0.8554], ["Al", 0.1179, 0.7033, 0.8865], ["O", 0.0394, 0.1277, 0.7263], ["O", 0.2129, 0.6228, 0.4998], ["O", 0.2583, 0.8063, 0.7907], ["O", 0.1168, 0.7536, 0.5625], ["O", 0.5539, 0.1415, 0.8031], ["Al", 0.4015, 0.0691, 0.8042], ["O", 0.9489, 0.5305, 0.6344], ["O", 0.7106, 0.9596, 0.8353], ["O", 0.4734, 0.924, 0.7968], ["O", 0.0952, 0.9829, 0.9115], ["O", 0.2223, 0.6252, 0.8512], ["O", 0.6343, 0.1559, 0.4691], ["O", 0.2934, 0.4317, 0.5635], ["O", 0.737, 0.7683, 0.506], ["O", 0.0099, 0.2691, 0.6439], ["O", 0.032, 0.8631, 0.7536], ["O", 0.6598, 0.8468, 0.7135], ["Ga", 0.5088, 0.3557, 0.6487], ["O", 0.655, 0.7471, 0.8043], ["O", 0.2903, 0.8278, 0.6289], ["Al", 0.3723, 0.875, 0.7557], ["O", 0.4401, 0.7287, 0.746], ["O", 0.4494, 0.5852, 0.6576], ["O", 0.1197, 0.4716, 0.7051], ["Ga", 0.4156, 0.8013, 0.5879], ["Al", 0.9257, 0.9928, 0.5859], ["O", 0.3389, 0.9864, 0.9503], ["O", 0.8083, 0.2116, 0.8169], ["O", 0.4752, 0.7785, 0.5299], ["O", 0.8719, 0.9167, 0.8956], ["O", 0.2555, 0.258, 0.7294], ["O", 0.01, 0.3104, 0.948], ["Ga", 0.7993, 0.7413, 0.5603], ["Al", 0.0764, 0.175, 0.9226], ["O", 0.8043, 0.0991, 0.5891], ["O", 0.5603, 0.463, 0.6062], ["O", 0.0456, 0.5462, 0.8807], ["O", 0.4248, 0.9109, 0.7016], ["O", 0.6407, 0.344, 0.8657], ["Al", 0.9106, 0.3823, 0.6264], ["O", 0.0995, 0.0995, 0.4581], ["O", 0.0736, 0.7426, 0.6652], ["Al", 0.5795, 0.2421, 0.9123], ["O", 0.6677, 0.2627, 0.5426], ["Al", 0.391, 0.0923, 0.5847], ["O", 0.2598, 0.8748, 0.4903], ["Al", 0.6595, 0.1016, 0.615], ["Al", 0.0231, 0.5173, 0.7488], ["Ga", 0.3146, 0.959, 0.6618], ["O", 0.3622, 0.6425, 0.5806], ["Al", 0.0598, 0.5803, 0.6691], ["O", 0.5536, 0.9472, 0.8869], ["Al", 0.5872, 0.6333, 0.6264], ["O", 0.6552, 0.6055, 0.8852], ["O", 0.1917, 0.2543, 0.5024], ["Ga", 0.6079, 0.7323, 0.7489], ["O", 0.7083, 0.153, 0.8994], ["O", 0.4726, 0.5297, 0.5036], ["Al", 0.7137, 0.2841, 0.6888], ["O", 0.6022, 0.5834, 0.9831], ["O", 0.1806, 0.9851, 0.6927], ["O", 0.2137, 0.4155, 0.8062], ["O", 0.8662, 0.8571, 0.5893], ["O", 0.2315, 0.1851, 0.587]]}, "definitions": "The barrier for holes is the channel's valence edge less the insulator's, and that for electrons is the insulator's conduction edge less the channel's. By our own rule, the glass's valence edge passes over one filled level for every 20 anions, which in oxides usually puts it 0.2 to 0.7 eV under the highest, and with nitrogen can put it further. Its conduction edge passes over up to as many empty levels that are spread over fewer than ten atoms.", "run_times": ["r²SCAN and HSE06 on the channel's crystal in our DFT code (8 atoms): 46 s on 16 vCPUs (Intel Xeon).", "melt, quench and vibrations of the glass with PET-MAD, 6 runs (125 atoms): 2,563 to 3,198 s each on 4 vCPUs (AMD EPYC).", "r²SCAN relaxation of the glass in our DFT code, 6 runs (125 atoms): 83 to 258 s each on 16 vCPUs (AMD EPYC).", "levels of the glass in our DFT code, once with HSE06 and twice with dielectric-dependent PBE0, 6 runs (125 atoms): 264 to 330 s each on 16 vCPUs (AMD EPYC).", "melt and quench of the insulator on the channel with PET-MAD, 10 runs (255 atoms): 643 to 1,716 s each on 16 vCPUs (AMD EPYC, Intel Xeon).", "r²SCAN relaxation of the stack in our DFT code, 10 runs (255 atoms): 198 to 668 s each on 16 vCPUs (AMD EPYC, Intel Xeon)."]}